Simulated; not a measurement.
{"material": "amorphous Al₀.₇Y₀.₃O₁.₅ on monolayer WSe₂", "family": "amorphous insulators on monolayer channels", "design": {"channel": "WSe2", "host": "Al", "guest": "Y", "share": 0.3, "nitrogen": 0}, "what": "one cell of amorphous Al₀.₇Y₀.₃O₁.₅", "formula": "Al32Y14O69", "method": "Quenched from the melt with the learned potential PET-MAD, which also gave the vibrations, and relaxed with its cell in r²SCAN (our DFT code). The gap with vibrations is from one snapshot, so its difference from the gap at rest is noisy. A gap is at Γ. It passes over one filled level for every 20 anions, and up to as many empty ones that are spread over fewer than ten atoms. Our DFT code is version 0.2.0, and VASP is version 6.6.1, in our patched build r10. PET-MAD gives forces in two ways, as the gradient of its energy and by a quicker direct prediction, which needn't agree with it. This cell was quenched with the gradient, and the glasses in the method's own check against measurements with the direct forces. The optical permittivity is from r²SCAN in VASP.", "check_against_measurements": {"summary": "This method failed its check, against 20 barriers for holes by photoemission on MoS₂ and WS₂ of one or more layers. A change of insulator was 1.31 eV off (root mean square), where 0.5 was allowed and predicting no change gives 1.28. The values were 1.0 eV off, and the worst, one each of TiO₂ and ZnO, 2.5 eV. Three changes of channel on silica were 0.95 eV off, against 0.57. Six conduction edges by internal photoemission were from 0.4 eV too low to 1.4 eV too high. These figures are from before hydrogen was tethered to the anions in the melt. The channel's gap, which the barrier for electrons subtracts, is unchecked, as are the density, the permittivity and the bonds.", "properties": {}}, "caveats": ["By our own rule, a cell is partly crystallised if its cations' strongest Bragg peak is over half a perfect crystal's. Glassy ones have 0.15 to 0.4 of it, and some lie between.", "The hybrid's gaps of these glasses can miss those of real films by about 2 eV either way. Silica's is 9.9 eV against a measured 8.9 (Afanas'ev and Stesmans, 2000)."], "quench_ps": 13.8, "partly_crystallised": false, "density_g_cm3": 3.643, "optical_permittivity_zz": 3.007, "gap_ev": {"r2scan": 4.376, "hse06": 5.41, "dielectric_dependent_pbe0": 6.941, "dielectric_dependent_pbe0_with_vibrations": 6.583}, "cations": {"Al": {"anions_around": 4.438, "median_bond_angstrom": 1.798}, "Y": {"anions_around": 6.643, "median_bond_angstrom": 2.343}}, "largest_force_left_ev_angstrom": 0.044, "structure_from_learned_potential": {"lattice_angstrom": [[11.372, 0.0, 0.0], [0.0, 11.372, 0.0], [0.0, 0.0, 11.372]], "sites_fractional": [["Y", 0.6593, 0.2124, 0.6026], ["Al", 0.7391, 0.5246, 0.2668], ["Al", 0.8057, 0.4974, 0.026], ["Al", 0.9802, 0.2634, 0.563], ["Al", 0.4787, 0.2683, 0.9159], ["O", 0.4967, 0.2759, 0.6579], ["O", 0.6587, 0.7803, 0.5867], ["O", 0.1587, 0.5939, 0.1653], ["Al", 0.9313, 0.2037, 0.8194], ["Y", 0.4758, 0.4805, 0.6887], ["O", 0.1374, 0.8413, 0.9794], ["O", 0.3676, 0.2573, 0.4331], ["Al", 0.3464, 0.6349, 0.4839], ["O", 0.8787, 0.9486, 0.6525], ["O", 0.8067, 0.5844, 0.8922], ["O", 0.4284, 0.2654, 0.0719], ["O", 0.4193, 0.7713, 0.4557], ["O", 0.2675, 0.0842, 0.1538], ["O", 0.3525, 0.6282, 0.6437], ["Al", 0.9519, 0.881, 0.2725], ["O", 0.8219, 0.3939, 0.276], ["Al", 0.0555, 0.7569, 0.8719], ["Al", 0.3127, 0.6757, 0.1876], ["Al", 0.0478, 0.0906, 0.3498], ["O", 0.0845, 0.1832, 0.4806], ["O", 0.6514, 0.4691, 0.0019], ["Y", 0.5267, 0.829, 0.7497], ["O", 0.622, 0.7138, 0.9932], ["O", 0.1268, 0.9464, 0.6131], ["Al", 0.3335, 0.4084, 0.3981], ["O", 0.28, 0.1172, 0.6332], ["Al", 0.2027, 0.6802, 0.6833], ["Al", 0.6467, 0.5932, 0.9018], ["O", 0.1046, 0.3145, 0.1289], ["O", 0.6212, 0.9062, 0.1033], ["O", 0.8633, 0.0626, 0.8945], ["O", 0.4939, 0.9551, 0.5888], ["Y", 0.3054, 0.9209, 0.5255], ["O", 0.2183, 0.4855, 0.4758], ["Y", 0.2407, 0.2023, 0.0044], ["O", 0.4544, 0.7527, 0.1918], ["Al", 0.1251, 0.0958, 0.6046], ["O", 0.9154, 0.8417, 0.8971], ["Al", 0.1738, 0.4365, 0.1941], ["Al", 0.8502, 0.0411, 0.5317], ["O", 0.9393, 0.988, 0.4176], ["O", 0.3601, 0.5879, 0.0648], ["O", 0.2073, 0.0231, 0.8923], ["O", 0.0555, 0.9928, 0.2124], ["Al", 0.665, 0.969, 0.2347], ["Al", 0.2282, 0.9587, 0.2425], ["O", 0.6813, 0.9556, 0.8118], ["O", 0.9451, 0.3602, 0.8415], ["O", 0.441, 0.4198, 0.8836], ["O", 0.0599, 0.6308, 0.9594], ["O", 0.6089, 0.8815, 0.3531], ["Al", 0.6144, 0.9069, 0.5083], ["Y", 0.2665, 0.5371, 0.9006], ["O", 0.1833, 0.0066, 0.3863], ["O", 0.6999, 0.0386, 0.5065], ["O", 0.6419, 0.3178, 0.4462], ["O", 0.4461, 0.4967, 0.4663], ["O", 0.3839, 0.9625, 0.3084], ["O", 0.3457, 0.9169, 0.7495], ["O", 0.0574, 0.4441, 0.3001], ["Y", 0.9456, 0.5383, 0.746], ["O", 0.9851, 0.7638, 0.3703], ["O", 0.9133, 0.3962, 0.0689], ["Al", 0.8367, 0.9332, 0.7989], ["Al", 0.3628, 0.2455, 0.5902], ["Al", 0.7234, 0.6396, 0.5538], ["O", 0.0196, 0.1734, 0.691], ["O", 0.8687, 0.644, 0.6021], ["O", 0.8492, 0.1999, 0.5156], ["O", 0.5915, 0.4663, 0.2673], ["O", 0.1874, 0.7251, 0.5301], ["O", 0.3008, 0.6251, 0.3328], ["Al", 0.1656, 0.4358, 0.6119], ["Al", 0.9646, 0.3465, 0.2193], ["Al", 0.2765, 0.8677, 0.8913], ["Y", 0.7587, 0.2245, 0.331], ["O", 0.6413, 0.509, 0.592], ["O", 0.149, 0.5373, 0.7256], ["O", 0.4178, 0.8487, 0.9504], ["Y", 0.7889, 0.7842, 0.0684], ["O", 0.2169, 0.8054, 0.1885], ["O", 0.3157, 0.3949, 0.2446], ["O", 0.0375, 0.1857, 0.9492], ["O", 0.7932, 0.602, 0.1452], ["O", 0.9509, 0.2005, 0.2805], ["O", 0.2862, 0.3582, 0.6557], ["O", 0.7105, 0.5915, 0.4031], ["Al", 0.1002, 0.723, 0.0905], ["Al", 0.5154, 0.8052, 0.0569], ["Al", 0.0313, 0.3446, 0.9769], ["Y", 0.4191, 0.1581, 0.2522], ["O", 0.7817, 0.1957, 0.7493], ["O", 0.0132, 0.4064, 0.5943], ["O", 0.5594, 0.6327, 0.7844], ["O", 0.9714, 0.7938, 0.1361], ["O", 0.3697, 0.1788, 0.856], ["O", 0.0445, 0.7298, 0.723], ["O", 0.8126, 0.9269, 0.2173], ["Al", 0.6007, 0.4694, 0.4366], ["Al", 0.4656, 0.8321, 0.3228], ["O", 0.6093, 0.1944, 0.9186], ["O", 0.2394, 0.7271, 0.8281], ["Al", 0.7103, 0.1069, 0.859], ["Y", 0.1071, 0.6169, 0.3656], ["Al", 0.3096, 0.0638, 0.78], ["Y", 0.4853, 0.4503, 0.1081], ["Y", 0.9938, 0.8141, 0.5576], ["Y", 0.0256, 0.9994, 0.0124], ["O", 0.6157, 0.1148, 0.2533], ["O", 0.1785, 0.3828, 0.94]]}, "structure_after_r2scan": {"lattice_angstrom": [[11.467, 0.191, -0.012], [0.191, 11.146, 0.137], [-0.012, 0.137, 11.459]], "sites_fractional": [["Y", 0.6628, 0.2174, 0.6004], ["Al", 0.7319, 0.5299, 0.2654], ["Al", 0.8038, 0.5028, 0.0279], ["Al", 0.9792, 0.2646, 0.5639], ["Al", 0.4788, 0.2638, 0.9197], ["O", 0.4989, 0.2709, 0.6595], ["O", 0.6585, 0.7825, 0.5856], ["O", 0.1595, 0.5894, 0.1688], ["Al", 0.932, 0.2091, 0.8217], ["Y", 0.477, 0.4787, 0.6903], ["O", 0.1382, 0.8423, 0.9813], ["O", 0.3687, 0.2554, 0.4376], ["Al", 0.3404, 0.6319, 0.4863], ["O", 0.8828, 0.9527, 0.6509], ["O", 0.8066, 0.5917, 0.8941], ["O", 0.4248, 0.262, 0.0711], ["O", 0.4162, 0.7659, 0.4544], ["O", 0.2638, 0.083, 0.1517], ["O", 0.3472, 0.625, 0.6457], ["Al", 0.9495, 0.881, 0.2697], ["O", 0.8193, 0.3972, 0.2728], ["Al", 0.0624, 0.7582, 0.8696], ["Al", 0.3152, 0.6704, 0.1903], ["Al", 0.0484, 0.0885, 0.3523], ["O", 0.0815, 0.177, 0.4856], ["O", 0.6515, 0.4765, 0.0033], ["Y", 0.5404, 0.8324, 0.7467], ["O", 0.6208, 0.7308, 0.9769], ["O", 0.1336, 0.94, 0.6137], ["Al", 0.3343, 0.4107, 0.3978], ["O", 0.2811, 0.114, 0.6344], ["Al", 0.1987, 0.6802, 0.6809], ["Al", 0.6478, 0.6001, 0.8992], ["O", 0.1041, 0.313, 0.1282], ["O", 0.617, 0.9047, 0.1091], ["O", 0.8646, 0.0668, 0.8945], ["O", 0.4945, 0.9625, 0.5807], ["Y", 0.3093, 0.9227, 0.5221], ["O", 0.2173, 0.4799, 0.4796], ["Y", 0.2409, 0.1951, 0.9967], ["O", 0.4585, 0.7421, 0.1957], ["Al", 0.1262, 0.0928, 0.6138], ["O", 0.9205, 0.8435, 0.8965], ["Al", 0.1739, 0.4286, 0.1969], ["Al", 0.8517, 0.0436, 0.5276], ["O", 0.9401, 0.9858, 0.4171], ["O", 0.3569, 0.5847, 0.0652], ["O", 0.2089, 0.0241, 0.8814], ["O", 0.0543, 0.9907, 0.2146], ["Al", 0.6616, 0.9711, 0.2351], ["Al", 0.2284, 0.9559, 0.2414], ["O", 0.688, 0.9643, 0.8071], ["O", 0.9455, 0.3661, 0.8449], ["O", 0.4408, 0.4186, 0.8838], ["O", 0.0686, 0.6296, 0.9613], ["O", 0.6083, 0.8795, 0.3531], ["Al", 0.616, 0.913, 0.5037], ["Y", 0.2631, 0.5355, 0.9011], ["O", 0.1854, 0.0044, 0.3835], ["O", 0.7033, 0.042, 0.499], ["O", 0.6414, 0.3182, 0.4419], ["O", 0.4447, 0.4931, 0.4715], ["O", 0.3842, 0.9588, 0.3046], ["O", 0.3604, 0.9114, 0.7546], ["O", 0.0579, 0.4378, 0.3018], ["Y", 0.9454, 0.5435, 0.7451], ["O", 0.9816, 0.7603, 0.3684], ["O", 0.9137, 0.3997, 0.0703], ["Al", 0.843, 0.9385, 0.7968], ["Al", 0.3659, 0.2426, 0.5924], ["Al", 0.7223, 0.6377, 0.5508], ["O", 0.0195, 0.1739, 0.6956], ["O", 0.8666, 0.6437, 0.5973], ["O", 0.85, 0.2042, 0.5156], ["O", 0.5872, 0.4716, 0.266], ["O", 0.1836, 0.719, 0.5258], ["O", 0.3033, 0.6115, 0.334], ["Al", 0.1661, 0.4317, 0.6166], ["Al", 0.9636, 0.3473, 0.2199], ["Al", 0.2754, 0.8678, 0.892], ["Y", 0.7563, 0.224, 0.3271], ["O", 0.6416, 0.5058, 0.59], ["O", 0.1478, 0.5359, 0.7266], ["O", 0.4023, 0.8504, 0.9707], ["Y", 0.7874, 0.7919, 0.063], ["O", 0.2167, 0.8013, 0.1917], ["O", 0.3158, 0.3833, 0.2467], ["O", 0.0366, 0.1849, 0.9521], ["O", 0.7854, 0.6097, 0.1439], ["O", 0.9497, 0.1999, 0.2822], ["O", 0.2876, 0.3527, 0.6631], ["O", 0.7041, 0.5948, 0.4012], ["Al", 0.1016, 0.7218, 0.091], ["Al", 0.5129, 0.8064, 0.0609], ["Al", 0.0317, 0.3463, 0.9793], ["Y", 0.4109, 0.1605, 0.252], ["O", 0.7818, 0.2094, 0.7511], ["O", 0.015, 0.4074, 0.5968], ["O", 0.5609, 0.6325, 0.7794], ["O", 0.9704, 0.796, 0.133], ["O", 0.3798, 0.1701, 0.8575], ["O", 0.0388, 0.73, 0.7225], ["O", 0.8107, 0.9342, 0.2146], ["Al", 0.5973, 0.4722, 0.4357], ["Al", 0.4685, 0.8255, 0.3231], ["O", 0.6152, 0.1987, 0.9296], ["O", 0.2298, 0.7335, 0.8231], ["Al", 0.714, 0.1158, 0.8588], ["Y", 0.1067, 0.6116, 0.3643], ["Al", 0.3192, 0.0606, 0.7788], ["Y", 0.4873, 0.4467, 0.1051], ["Y", 0.9949, 0.8139, 0.553], ["Y", 0.0214, 0.9977, 0.018], ["O", 0.6101, 0.1195, 0.2534], ["O", 0.1774, 0.3794, 0.9369]]}, "run_times": ["r²SCAN and HSE06 on the channel in our DFT code, 2 runs (3 to 12 atoms): 24 to 45 s each on 16 vCPUs (AMD EPYC, Intel Xeon).", "melt and quench of the film with PET-MAD, 16 runs (147 atoms): 1,697 to 2,931 s each on 4 vCPUs (AMD EPYC).", "relaxation of the sheet on the film with PET-MAD and D3, 16 runs (183 atoms): 533 to 839 s each on 4 vCPUs (AMD EPYC).", "r²SCAN+rVV10 relaxation of the stack in our DFT code, 16 runs (183 atoms): 62 to 148 s each on 16 vCPUs (AMD EPYC, Intel Xeon).", "melt, quench and vibrations of the glass with PET-MAD, on its energy's gradient, 6 runs (115 atoms): 2,266 to 3,329 s each on 4 vCPUs (AMD EPYC, Intel Xeon).", "r²SCAN relaxation of the glass in our DFT code, 6 runs (115 atoms): 130 to 375 s each on 16 vCPUs (Intel Xeon).", "levels of the glass in our DFT code, once with HSE06 and twice with dielectric-dependent PBE0, 6 runs (115 atoms): 246 to 623 s each on 16 vCPUs (Intel Xeon)."]}